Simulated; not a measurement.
{"title": "On HfF₄(100), one Hf atom takes 3 Me₂amd in exchange for the surface's halide", "sort": "ligand exchange", "process": "A model of a step in thermal atomic layer etching. Materials and reagents are varied systematically, so this pair needn't be a known or workable etch.", "surface": "HfF₄(100). The reacting atom is one of the top Hf atoms, chosen for its low coordination. It starts with 6 F as neighbours, of which 1 F is terminal.", "notation": "Each energy is that of its equation's right side less the left, so it's negative where energy is released. What isn't in square brackets is a gas. Me₂amd is N,N'-dimethylacetamidinate.", "series": [{"series": "On fluorides and fluorinated surfaces, a metal atom takes 3 Me₂amd in exchange for the surface's halide", "what_changes": "the surface", "here": "HfF₄(100)"}, {"series": "On surfaces of HfF₄, a metal atom takes 3 Me₂amd in exchange for the surface's halide", "what_changes": "the face or the site", "here": "HfF₄(100)"}, {"series": "On HfF₄(100), one Hf atom takes 3 of an anionic ligand in exchange for the surface's halide", "what_changes": "the ligand", "here": "Me₂amd"}, {"series": "On HfF₄(100), one Hf atom takes one Me₂amd after another", "what_changes": "their number", "here": 3}], "method": {"slab": "The slab was cut from the crystal, at r²SCAN+rVV10's lattice, as a stoichiometric and nonpolar one whose ending the learned potential PET-MAD chose. Both its sides were relaxed in r²SCAN+rVV10 before its lowest atoms were held. For this record DFT relaxed all but the 54 held atoms of the slab's 160 (Hf₃₂F₁₂₈), in a periodic cell of 12.51 by 12.51 Å at 104° (1.52 nm²) that is 32.5 Å high.", "dft": "Plane-wave PAW DFT in our DFT code, with a cutoff of 570 eV (around which the plane waves fade out), the Γ point alone, Gaussian smearing of 0.02 eV and a dipole correction. Each gas is one molecule in a box, at the same cutoff. Structures were converged on r²SCAN+rVV10's own forces, to 0.03 eV/Å unless a doubt says otherwise, by our optimiser, in which a learned potential only chooses the next point. Each energy is then a single point with a search for lower electronic states, magnetic ones included. The values in HSE06-D3(BJ), rev-vdW-DF2, RPBE and ωB97M-V are such single points on r²SCAN+rVV10's structures, and not those methods' own minima or saddles. RPBE has no dispersion term, so can put a state that dispersion binds, as it does a large adsorbed molecule, far too high.", "search": "Each changed surface was searched with the potential PET-MAD-S 1.6, learned from r²SCAN without spin, with D3(BJ) added, in 432 to 528 relaxations from random starts, short hot dynamics, ligands placed anew and hops of anions. Only forms in which every ligand is whole and bonded to the reacting atom, and no other metal atom has moved by over 1.6 Å, were counted. Those counts include a deeper search, from new starts and with more moves of anions, for the surface with 2 Me₂amd on its Hf atom and 2 F fewer, the surface with 3 Me₂amd on its Hf atom and 3 F fewer and the surface without its Hf atom and 4 F. The vacancy was also searched without the limit on moves, which gained 0.1 eV at most. More starts were then made from these states' forms and their relatives' (with other ligands, or more or fewer, on this slab or a like one), and most were first relaxed and ranked with a second learned potential. Such a start led DFT to the given form of [the surface with 2 Me₂amd on its Hf atom and 2 F fewer] and [the surface with 3 Me₂amd on its Hf atom and 3 F fewer]. This record's counts and times leave out that ranking, and the starts that weren't kept. Molecules' shapes and spins were searched with the learned potential OrbMol-v2. DFT relaxed the lowest one or few of each, and its own lowest is given. A lower form may exist.", "crystal": "The bulk crystal is HfF₄ in the space group C2/c, relaxed in r²SCAN+rVV10, with a 3×3×4 mesh of k-points."}, "known_errors": ["This sort missed our check against the temperatures at which chlorosilanes and TiCl₄ begin to etch fluoride powders, which tests only an order. Over 17 cases, the energy of an atom's whole removal from one flat face in r²SCAN+rVV10 put 28 of 38 like pairs (74%) in the measured order, where the mark was 75% and chance gives 50%. Those cases rest on seven slabs, and no other ligand or sort of surface was tested.", "A search with twice the effort and another seed led DFT to a form of one of the changed surfaces over 0.1 eV lower in 11 of 46 repeated cases (by up to 1.33 eV). Those repeats were made without any deeper search. On halides, slabs with 1.5 to 2.1 times the atoms changed 12 cases' energies by 0.076 eV on average (2.1% of their mean size), and by at most 0.22. VASP, on the same structures and where it found the same total moments, changed 26 cases' energies by 0.035 eV on average (1.3% of their mean size), and by at most 0.18. A finer k-mesh changed 24 cases' energies by 0.007 eV on average (0.2% of their mean size), and by at most 0.08.", "With two or more ligands on the atom, one search alone can miss a far lower form. ", "Molecules and crystals passed our check of the changes between like cases, against measured or tabulated enthalpies, which include the vibrations that these energies lack. r²SCAN+rVV10's mean errors, with their shares of the enthalpies' mean size, were 0.17 eV (5%) for 19 sublimations of halides, 0.10 eV (9%) for 13 gaseous dimers and adducts, 0.31 eV (33%) for 9 gas reactions that each exchange two to four F for Cl (half of it from InF₃ alone) and 0.33 eV (35%) for 4 reactions that form gaseous acetylacetonates. In the first two groups its values mostly lie above the enthalpies. On r²SCAN+rVV10's structures the four shares were 4, 8, 50 and 52% in HSE06-D3(BJ); 11, 10, 39 and 46% in rev-vdW-DF2; 43, 42, 41 and 53% in RPBE; 4, 5, 35 and 24% in ωB97M-V.", "Energies are electronic ones, extrapolated to no smearing, with no zero-point, thermal or entropy terms and no spin–orbit coupling. They hold for this slab and coverage, and the slab's size wasn't varied for this case.", "These are differences between minima. No barrier was calculated, nor any decomposition of the ligands, and each gas is the one written molecule, though some would condense or form larger ones."], "values": [{"quantity": "energy to take up the last ligand from its acid", "definition": "[the surface with 2 Me₂amd on its Hf atom and 2 F fewer] + H(Me₂amd) → [the surface with 3 Me₂amd on its Hf atom and 3 F fewer] + HF", "eV": {"r²SCAN+rVV10": 1.0, "HSE06-D3(BJ)": 1.05, "ωB97M-V": 0.83}}, {"quantity": "energy for the atom to leave with its ligands", "definition": "[the surface with 3 Me₂amd on its Hf atom and 3 F fewer] → [the surface without its Hf atom and 4 F] + HfF(Me₂amd)₃", "eV": {"r²SCAN+rVV10": 4.34, "HSE06-D3(BJ)": 3.65, "ωB97M-V": 4.49}}, {"quantity": "energy for the atom to leave as its plain halide", "definition": "[the starting surface] → [the surface without its Hf atom and 4 F] + HfF₄", "eV": {"r²SCAN+rVV10": 3.65, "HSE06-D3(BJ)": 3.23, "rev-vdW-DF2": 2.69, "RPBE": 0.81, "ωB97M-V": 3.69}, "agreement": "The 4 methods with dispersion agree on the sign, and span 1.00 eV, or 27% of r²SCAN+rVV10's value. RPBE, without dispersion, has the same sign as r²SCAN+rVV10."}, {"quantity": "energy of the whole removal from this site", "definition": "[the starting surface] + 3 H(Me₂amd) → [the surface without its Hf atom and 4 F] + HfF(Me₂amd)₃ + 3 HF", "eV": {"r²SCAN+rVV10": 4.89, "HSE06-D3(BJ)": 4.35, "rev-vdW-DF2": 4.01, "RPBE": 3.19, "ωB97M-V": 4.77}, "agreement": "The 4 methods with dispersion agree on the sign, and span 0.88 eV, or 18% of r²SCAN+rVV10's value. RPBE, without dispersion, has the same sign as r²SCAN+rVV10."}, {"quantity": "energy of the whole removal from the bulk crystal", "definition": "[one Hf atom's share of the bulk crystal] + 3 H(Me₂amd) → HfF(Me₂amd)₃ + 3 HF", "eV": {"r²SCAN+rVV10": 3.97, "HSE06-D3(BJ)": 3.51, "rev-vdW-DF2": 3.29, "RPBE": 2.87, "ωB97M-V": 3.86}, "agreement": "The 4 methods with dispersion agree on the sign, and span 0.68 eV, or 17% of r²SCAN+rVV10's value. RPBE, without dispersion, has the same sign as r²SCAN+rVV10."}], "notes": ["In the search for the surface with 2 Me₂amd on its Hf atom and 2 F fewer, the learned potential met a form 0.42 eV below the given one, in which a ligand was no longer bonded to the reacting atom, and which DFT didn't calculate. That form was passed over, so the state may be metastable.", "In the search for the surface with 3 Me₂amd on its Hf atom and 3 F fewer, the learned potential met a form 0.75 eV below the given one, in which a ligand broke up or bonded to another atom than a metal's, and which DFT didn't calculate. That form was passed over, so the state may be metastable."], "states": {"about": "All of these are r²SCAN+rVV10's, unless a key names another method. An atom's number is its place in the cell, and a bonded neighbour is any atom within about 1.3 times the sum of the covalent radii. A slab's gap and edges are those of the whole thin slab at its k-points, surface states and underside included, so they aren't the material's own. Where a molecule has no bound empty level, its LUMO is a state of its box. The dipole is the whole cell's, and is positive where its positive end is on top. Numbers differ from state to state. Positions are those of the reacting atom, its ligands and their bonded neighbours, or of the atoms around a vacancy, with the vacuum along +z.", "each": [{"state": "the starting surface", "formula": "Hf₃₂F₁₂₈", "bonded_neighbours_Å": {"Hf30": "F148 1.87, F128 2.01, F134 2.02, F117 2.02, F139 2.04, F109 2.11"}, "bonds_that_tie_it_to_the_surface_Å": {"Hf30": [2.01, 2.02, 2.02, 2.04, 2.11]}, "bader_charges_e": {"Hf30": 2.91}, "gap_eV": {"r²SCAN+rVV10": 6.05, "HSE06-D3(BJ)": 7.61}, "band_edges_from_the_vacuum_eV": {"r²SCAN+rVV10": {"highest_filled": -10.83, "lowest_empty": -4.78}, "HSE06-D3(BJ)": {"highest_filled": -11.99, "lowest_empty": -4.38}}, "dipole_e_Å": 0.0, "positions_Å": "Hf30 4.20 6.51 17.83; F109 5.38 6.00 16.17; F117 4.10 4.52 18.15; F128 5.95 7.34 18.35; F134 3.69 8.34 17.14; F139 2.76 6.08 16.46; F148 3.32 6.80 19.46"}, {"state": "the surface with 2 Me₂amd on its Hf atom and 2 F fewer", "formula": "Hf₃₂C₈H₁₈N₄F₁₂₆", "other_starts_relaxed_by_dft_lie_higher_by_eV": [0.18, 0.45, 0.58, 0.67], "bonded_neighbours_Å": {"Hf30": "F128 2.04, F117 2.05, F109 2.07, F134 2.10, F139 2.14, N178 2.12, N159 2.26, C179 2.81"}, "bonds_that_tie_it_to_the_surface_Å": {"Hf30": [2.04, 2.05, 2.07, 2.14]}, "ligands'_bonds_to_metal_atoms_Å": ["Me₂amd: N159–Hf30 2.26, N163–Hf21 2.13", "Me₂amd: N174–Hf24 2.27, N178–Hf30 2.12"], "rise_from_its_starting_place_Å": 0.03, "bader_charges_e": {"Hf30": 2.82, "N159": -1.28, "N163": -1.32, "N174": -1.29, "N178": -1.32, "sum over the ligands": -0.96}, "gap_eV": {"r²SCAN+rVV10": 3.15, "HSE06-D3(BJ)": 4.18}, "dipole_e_Å": 1.55}, {"state": "the surface with 3 Me₂amd on its Hf atom and 3 F fewer", "formula": "Hf₃₂C₁₂H₂₇N₆F₁₂₅", "other_starts_relaxed_by_dft_lie_higher_by_eV": [0.19, 0.33, 0.58, 0.79, 0.8, 0.86, 0.89], "bonded_neighbours_Å": {"Hf30": "F117 2.09, F134 2.10, F128 2.10, F109 2.19, F139 2.20, N177 2.27, N162 2.27, N192 2.37"}, "bonds_that_tie_it_to_the_surface_Å": {"Hf30": [2.09, 2.19, 2.2]}, "ligands'_bonds_to_metal_atoms_Å": ["Me₂amd: N158–Hf21 2.14, N162–Hf30 2.27", "Me₂amd: N173–Hf24 2.20, N177–Hf30 2.27", "Me₂amd: N188–Hf29 2.07, N192–Hf30 2.37"], "rise_from_its_starting_place_Å": 0.23, "bader_charges_e": {"Hf30": 2.84, "N158": -1.32, "N162": -1.28, "N173": -1.31, "N177": -1.29, "N188": -1.31, "N192": -1.27, "sum over the ligands": -1.52}, "gap_eV": {"r²SCAN+rVV10": 3.17, "HSE06-D3(BJ)": 4.2}, "band_edges_from_the_vacuum_eV": {"r²SCAN+rVV10": {"highest_filled": -5.45, "lowest_empty": -2.28}, "HSE06-D3(BJ)": {"highest_filled": -6.02, "lowest_empty": -1.81}}, "positions_Å": "Hf21 7.54 8.74 17.88; Hf24 3.03 2.67 17.84; Hf29 2.65 10.12 16.92; Hf30 4.20 6.52 18.06; F109 5.42 5.97 16.33; F117 4.04 4.44 17.88; F128 5.67 7.98 17.75; F134 3.40 8.21 17.12; F139 2.81 6.03 16.42; N158 7.78 7.07 19.20; C159 9.00 7.46 19.92; C160 7.16 5.96 19.60; C161 7.96 5.00 20.45; N162 5.89 5.67 19.31; C163 5.37 4.54 20.12; H164 9.25 8.50 19.69; H165 9.88 6.87 19.63; H166 8.86 7.42 21.00; H167 7.79 5.19 21.52; H168 9.02 5.10 20.26; H169 7.68 3.97 20.25; H170 4.28 4.57 20.13; H171 5.67 3.57 19.74; H172 5.69 4.62 21.16; N173 2.23 3.59 19.68; C174 1.66 2.55 20.56; C175 1.89 4.84 19.94; C176 0.89 5.07 21.04; N177 2.37 5.91 19.27; C178 1.49 7.07 19.39; H179 1.94 1.56 20.19; H180 2.06 2.64 21.57; H181 0.57 2.59 20.59; H182 -0.12 4.85 20.69; H183 0.90 6.09 21.41; H184 1.09 4.41 21.88; H185 0.45 6.78 19.27; H186 1.58 7.61 20.34; H187 1.73 7.79 18.62; N188 2.92 9.96 18.97; C189 2.00 11.00 19.46; C190 3.68 9.34 19.91; C191 4.06 10.19 21.10; N192 4.07 8.09 19.83; C193 4.65 7.57 21.07; H194 1.25 11.23 18.69; H195 1.41 10.62 20.31; H196 2.47 11.95 19.71; H197 3.37 10.06 21.94; H198 5.06 9.95 21.43; H199 4.04 11.24 20.82; H200 4.19 8.01 21.96; H201 4.45 6.50 21.13; H202 5.73 7.73 21.11"}, {"state": "H(Me₂amd)", "formula": "C₄H₁₀N₂", "other_starts_relaxed_by_dft_lie_higher_by_eV": [0.05], "bonded_neighbours_Å": {"H1": "N2 1.00"}, "bader_charges_e": {"H1": 0.39, "N6": -1.24}}, {"state": "HF", "formula": "HF", "bonded_neighbours_Å": {"H1": "F2 0.92"}, "bader_charges_e": {"H1": 0.72, "F2": -0.72}}, {"state": "the surface without its Hf atom and 4 F", "formula": "Hf₃₁F₁₂₄", "other_starts_relaxed_by_dft_lie_higher_by_eV": [0.05, 0.13, 0.31], "bonded_neighbours_Å": {"F136": "Hf30 1.91", "F115": "Hf24 1.88", "Hf21": "F126 1.88, F138 1.89, F108 2.01, F109 2.11, F125 2.13, F112 2.14", "Hf24": "F115 1.88, F140 1.89, F141 2.03, F116 2.07, F121 2.11, F130 2.13", "Hf29": "F143 1.86, F129 2.03, F123 2.05, F128 2.06, F127 2.06, F137 2.08", "Hf22": "F52 2.02, F50 2.03, F112 2.04, F53 2.04, F45 2.08, F118 2.08, F111 2.09", "F126": "Hf21 1.88", "Hf25": "F139 1.88, F131 1.91, F122 2.13, F141 2.14, F117 2.15, F114 2.16, F108 2.20"}, "gap_eV": {"r²SCAN+rVV10": 5.8, "HSE06-D3(BJ)": 7.39}, "dipole_e_Å": -0.1}, {"state": "HfF(Me₂amd)₃", "formula": "HfC₁₂H₂₇N₆F", "other_starts_relaxed_by_dft_lie_higher_by_eV": [0.04], "bonded_neighbours_Å": {"Hf1": "F2 1.94, N7 2.21, N18 2.23, N37 2.24, N22 2.25, N33 2.26, N3 2.26, C20 2.64, C5 2.68, C35 2.70"}, "bader_charges_e": {"Hf1": 2.65, "F2": -0.74, "N3": -1.33, "N7": -1.33, "N18": -1.31, "N22": -1.33, "N33": -1.33, "N37": -1.33}, "homo_lumo_gap_eV": {"r²SCAN+rVV10": 3.85, "HSE06-D3(BJ)": 4.45}, "positions_Å": "Hf1 10.40 8.98 10.66; F2 11.34 7.30 10.55; N3 8.46 7.87 11.04; C4 7.44 7.20 10.29; C5 8.23 8.53 12.16; C6 6.91 8.57 12.87; N7 9.30 9.22 12.57; C8 9.25 10.08 13.72; H9 7.90 6.66 9.47; H10 6.70 7.89 9.87; H11 6.89 6.46 10.89; H12 7.05 8.54 13.95; H13 6.40 9.51 12.63; H14 6.26 7.75 12.57; H15 9.24 9.52 14.66; H16 8.38 10.75 13.72; H17 10.14 10.71 13.72; N18 12.05 9.86 11.87; C19 12.68 9.48 13.11; C20 12.78 10.12 10.79; C21 14.27 10.22 10.81; N22 12.04 10.19 9.70; C23 12.59 10.42 8.39; H24 11.92 9.13 13.81; H25 13.41 8.67 12.99; H26 13.20 10.32 13.59; H27 14.61 10.74 11.71; H28 14.66 10.73 9.93; H29 14.70 9.21 10.84; H30 13.20 9.58 8.03; H31 11.76 10.54 7.68; H32 13.19 11.33 8.34; N33 8.98 10.47 9.71; C34 8.14 11.60 10.00; C35 9.00 9.87 8.53; C36 8.22 10.33 7.33; N37 9.77 8.80 8.52; C38 9.99 8.01 7.34; H39 8.42 12.50 9.44; H40 7.08 11.41 9.81; H41 8.24 11.85 11.06; H42 7.42 9.62 7.10; H43 7.78 11.31 7.48; H44 8.87 10.36 6.45; H45 10.52 8.56 6.55; H46 9.05 7.63 6.90; H47 10.60 7.15 7.60"}, {"state": "HfF₄", "formula": "HfF₄", "bonded_neighbours_Å": {"Hf1": "F5 1.89, F2 1.89, F4 1.89, F3 1.89"}, "bader_charges_e": {"Hf1": 2.78, "F5": -0.69}}]}, "run_times": ["r²SCAN+rVV10 relaxation in our DFT code, with the learned potential PET-MAD choosing the steps, 22 runs (155 to 202 atoms): 59 to 721 s each on 16 vCPUs (AMD EPYC, AMD EPYC 9755, Intel Xeon).", "r²SCAN+rVV10 single point in our DFT code, with a search for lower electronic states, 22 runs (155 to 202 atoms): 144 to 938 s each on 16 vCPUs (AMD EPYC, AMD EPYC 9755, Intel Xeon).", "search for low forms with the learned potential PET-MAD and D3(BJ), 7 runs (155 to 202 atoms): 1,863 to 9,890 s each on 16 vCPUs (AMD EPYC, Intel Xeon).", "search for low forms with the learned potential PET-MAD and D3(BJ), 3 runs (155 to 160 atoms): 2,916 to 3,122 s each on 32 vCPUs (AMD EPYC).", "rev-vdW-DF2 single point in our DFT code, with a search for lower electronic states, 5 runs (155 to 202 atoms): 68 to 272 s each on 16 vCPUs (AMD EPYC, AMD EPYC 9755).", "RPBE single point in our DFT code, with a search for lower electronic states, 5 runs (155 to 202 atoms): 55 to 195 s each on 16 vCPUs (AMD EPYC, AMD EPYC 9755).", "HSE06-D3(BJ) single point in our DFT code, with a search for lower electronic states, 2 runs (155 to 160 atoms): 26 to 29 s each on one H200.", "ωB97M-V single point in our DFT code, with a search for lower electronic states, 2 runs (155 to 160 atoms): 72 to 75 s each on one H200.", "HSE06-D3(BJ) single point in our DFT code, with a search for lower electronic states, 3 runs (155 to 202 atoms): 26 to 31 s each on one H100.", "ωB97M-V single point in our DFT code, with a search for lower electronic states, 3 runs (155 to 202 atoms): 75 to 84 s each on one H100.", "search for a molecule's low forms with the learned potential OrbMol-v2, 4 runs (2 to 47 atoms): 16 to 321 s each on 8 vCPUs (AMD EPYC, Intel Xeon).", "r²SCAN+rVV10 relaxation of a molecule in our DFT code, with the learned potential OrbMol-v2 choosing the steps, 6 runs (2 to 47 atoms): 12 to 255 s each on 16 vCPUs (AMD EPYC).", "r²SCAN+rVV10 single point of a molecule in our DFT code, with a search for lower electronic states, 4 runs (2 to 16 atoms): 32 to 57 s each on 8 vCPUs (AMD EPYC).", "rev-vdW-DF2 single point of a molecule in our DFT code, with a search for lower electronic states, 3 runs (2 to 16 atoms): 18 to 47 s each on 8 vCPUs (AMD EPYC).", "RPBE single point of a molecule in our DFT code, with a search for lower electronic states, 3 runs (2 to 16 atoms): 9 to 29 s each on 8 vCPUs (AMD EPYC).", "HSE06-D3(BJ) single point of a molecule in our DFT code, with a search for lower electronic states (16 atoms): 27 s on 16 vCPUs (AMD EPYC).", "ωB97M-V single point of a molecule in our DFT code, with a search for lower electronic states (16 atoms): 129 s on 16 vCPUs (AMD EPYC).", "HSE06-D3(BJ) single point of a molecule in our DFT code, with a search for lower electronic states (2 atoms): 19 s on 8 vCPUs (AMD EPYC).", "ωB97M-V single point of a molecule in our DFT code, with a search for lower electronic states (2 atoms): 66 s on 8 vCPUs (AMD EPYC).", "r²SCAN+rVV10 single point of a molecule in our DFT code, with a search for lower electronic states, 2 runs (47 atoms): 164 to 172 s each on 16 vCPUs (AMD EPYC).", "rev-vdW-DF2 single point of a molecule in our DFT code, with a search for lower electronic states (47 atoms): 82 s on 16 vCPUs (AMD EPYC).", "RPBE single point of a molecule in our DFT code, with a search for lower electronic states (47 atoms): 61 s on 16 vCPUs (AMD EPYC).", "HSE06-D3(BJ) single point of a molecule in our DFT code, with a search for lower electronic states, 2 runs (5 to 47 atoms): 11 to 14 s each on one H200.", "ωB97M-V single point of a molecule in our DFT code, with a search for lower electronic states (47 atoms): 37 s on one H200.", "ωB97M-V single point of a molecule in our DFT code, with a search for lower electronic states (5 atoms): 17 s on one H100.", "r²SCAN+rVV10 single point of the bulk crystal in our DFT code, with a search for lower electronic states (30 atoms): 32 s on 16 vCPUs (AMD EPYC).", "rev-vdW-DF2 single point of the bulk crystal in our DFT code, with a search for lower electronic states (30 atoms): 13 s on 16 vCPUs (AMD EPYC).", "RPBE single point of the bulk crystal in our DFT code, with a search for lower electronic states (30 atoms): 12 s on 16 vCPUs (AMD EPYC).", "HSE06-D3(BJ) single point of the bulk crystal in our DFT code, with a search for lower electronic states (30 atoms): 26 s on one H200.", "ωB97M-V single point of the bulk crystal in our DFT code, with a search for lower electronic states (30 atoms): 43 s on one H200."]}